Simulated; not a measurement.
{"film": "hydrogenated amorphous silicon carbonitride (SiCN:H) with 39% H", "guest": "K", "method": "Plane-wave PAW DFT in our DFT code, at Γ, in fixed periodic cells with one added atom of the guest. Many starts were proposed by a learned potential, and r²SCAN found every structure here, with a cutoff of 330 eV, coarse grids and a held total spin. Energies are single points at those structures, with a free spin and the program's search for lower electronic states, in r²SCAN, r²SCAN+rVV10 and PBEsol at 570 eV, and in HSE06 and DD-PBE0 at 510 eV. (The cutoffs are smooth, and the program's warnings quote their upper ends, 10% higher.) Another method may prefer another site, spin or path than r²SCAN's. DD-PBE0 is PBE0 with 1/ε∞ of exact exchange, here 0.3. A full shell with a wide gap was tested for a magnetic state only in r²SCAN. There is no spin–orbit coupling, and no thermal or zero-point term. A cell's highest filled and lowest empty Kohn–Sham levels are given where they lie at the guest, shifted for its images, which can put them outside the gap.", "cells": "The film is modelled by 5 periodic cells, with no surface, which were chosen from 12 for a low energy and a wide gap. Each was built from chosen groups, with no dangling bond, by Wooten, Winer and Weaire's bond switching on our own rough springs, at a chosen 1.9 g/cm³, so its chemistry is assumed, and a deposited film has more defects. The learned potential PET-MAD-S 1.6 then relaxed each, with or without a brief anneal, and kept whichever of 50 or more local disturbances lowered it, and r²SCAN+rVV10 relaxed it to zero stress. This record uses 4 of them.", "check_against_measurements": "We found no measured energy of solution or charge level to check these against. Ten ions' bonds in silica, two silicate glasses and As₂Se₃ were a mean of 3.7% from those in X-ray absorption, and mostly too long, which missed our mark of 3%. The measured ions have compensating charges nearby, which these lack, and six are in a glass of another composition.", "known_errors": "Cells scatter by a median 0.14 eV, and in 10 trials another seed's first search moved the stablest energy by a mean of 0.15 eV (each about 6% of a typical one), and at worst by 0.65 eV. In cells four times as large, 9 energies at charge +1 moved by a mean of 0.02 eV (about 1%), 16 at +2 by 0.10 eV (2%), and 10 at higher charges by 0.25 eV (5%), and at worst by 0.53 eV. About a tenth of charged sites have a potential that is centred away from the guest, and can be further off. VASP's r²SCAN, at the same structures, differed from 21 energies of solution by a mean of 0.04 eV (1.5%). A search twice as hard found a site over 0.1 eV lower for 16 of 81 charges, and ended that much higher for 3. Real films have rarer and deeper sites, and other defects, than a few small cells do, and their density may differ.", "film_alone": {"atoms_in_a_cell": {"Si": 36, "N": 22, "C": 28, "H": 54}, "density_g_per_cm3": 1.89, "r²SCAN_permittivity_at_Γ_as_a_median_of_three_cells": {"static": 4.92, "optical": 3.31}, "gap_at_Γ_eV": {"r²SCAN": 4.04, "r²SCAN+rVV10": 3.95, "PBEsol": 3.52, "HSE06": 4.76, "DD-PBE0": 5.89}}, "definitions": "An energy of solution is that of moving one atom from its own crystal (bcc K, relaxed in each semilocal method on a dense mesh), or from the vacuum, to the lowest site found in a cell. Any electrons go to or from the middle of that method's gap. A real contact sets another Fermi level, and each eV higher adds the charge × 1 eV, so a negative energy needn't mean that the metal dissolves. A charge is the whole cell's, and needn't be the guest's oxidation state. Its images are corrected by Kumagai and Oba's scheme. Charges from 0 to +1 were tried. A learned potential relaxed over 100 starts in a cell, in its voids and its bonds, and at each charge r²SCAN relaxed the lowest few and some others. In cell 4 r²SCAN also started from low sites found there for Ba. The guest replaces no atom, so a slow reaction with the film could end lower. A charge has values only if r²SCAN leaves no loose electron, hole or spin in the film in at least half of the cells, though the film's own bonds may take up or give a pair of electrons. A level under 0 or over the gap lies in a band. Two of the film's atoms count as bonded up to 0.33 Å over their covalent radii's sum, unless both are Si, Ge, B or P and they share two or more N, O or C neighbours. A bond is listed as broken or made only if their distance also changes by over 0.5 Å, and a metal's contacts with metals, Si or Ge aren't listed.", "stablest_charge_at_mid-gap": {"r²SCAN": "+1", "r²SCAN+rVV10": "+1", "PBEsol": "+1", "HSE06": "+1", "DD-PBE0": "+1"}, "its_mean_energy_of_solution_eV": {"from_its_crystal": {"r²SCAN": -0.76, "r²SCAN+rVV10": -0.95, "PBEsol": -0.7}, "from_the_free_atom": {"r²SCAN": -1.6, "r²SCAN+rVV10": -1.87, "PBEsol": -1.62, "HSE06": -1.54, "DD-PBE0": -1.61}}, "references'_moments_μB": {"the_free_atom": 1.0}, "methods_agree_on": {"the_sign_from_its_crystal": true, "the_sign_from_the_free_atom": true}, "by_charge": {"+1": {"mean_from_its_crystal_eV": {"r²SCAN": -0.76, "r²SCAN+rVV10": -0.95, "PBEsol": -0.7}, "mean_from_the_free_atom_eV": {"r²SCAN": -1.6, "r²SCAN+rVV10": -1.87, "PBEsol": -1.62, "HSE06": -1.54, "DD-PBE0": -1.61}, "r²SCAN_lowest_sites": {"cell 1": {"from_its_crystal_eV": -0.67, "charge_correction_in_that_eV": 0.35, "film's_bonds_changed": "none", "neighbours_Å": "H 2.50, H 2.65, H 2.66, N 2.74, N 2.74, N 2.88", "guest's_Bader_charge_e": 0.86, "cell's_moment_μB": 0, "atoms_within_3.6_Å_of_the_guest_xyz": "H 0.66 2.17 1.06; H -1.99 1.69 -0.42; H -1.99 -0.70 1.62; N 2.12 -1.73 -0.12; N -1.27 -2.36 -0.56; N 1.13 -0.67 -2.56; H 2.81 -1.00 0.05; H -1.90 -2.38 0.26; C -1.61 2.72 -0.42; H -0.94 2.81 -1.28; Si -0.61 2.97 1.15; H -1.60 0.47 -2.79; Si 1.91 -2.10 -1.81; H 1.66 2.55 -1.50"}, "cell 2": {"from_its_crystal_eV": -0.66, "charge_correction_in_that_eV": 0.4, "film's_bonds_changed": "none", "neighbours_Å": "H 2.56, H 2.57, H 2.67, N 2.83, H 2.87", "guest's_Bader_charge_e": 0.88, "cell's_moment_μB": 0, "atoms_within_3.6_Å_of_the_guest_xyz": "H -1.48 0.87 1.90; H -1.54 1.24 -1.64; H 2.27 -0.65 1.25; N 1.21 2.52 -0.48; H 2.28 0.21 -1.74; H -0.57 0.20 -2.88; H 2.85 0.70 0.25; H -2.89 0.87 -0.54; C -2.36 1.68 -1.06; N -0.60 2.85 1.37; C 3.04 0.11 1.14; H 2.17 2.30 -0.76; H 0.19 -3.28 -0.53; C 2.04 -0.14 -2.74; H 1.75 -1.20 -2.69; H -2.24 -2.01 1.66; H 0.74 0.55 3.38; Si -1.81 3.08 0.10; H -3.37 -1.07 0.66"}, "cell 3": {"from_its_crystal_eV": -0.73, "charge_correction_in_that_eV": 0.41, "film's_bonds_changed": "none", "neighbours_Å": "H 2.72, N 2.77, H 2.81, H 2.84, N 3.28, N 3.31", "guest's_Bader_charge_e": 0.88, "cell's_moment_μB": 0, "atoms_within_3.6_Å_of_the_guest_xyz": "H -0.22 2.25 -1.52; N 2.50 -1.08 -0.51; H -1.41 -0.36 2.41; H 0.68 2.75 -0.05; N -0.51 -0.65 2.79; H -0.52 -2.64 1.22; H 2.25 1.46 1.48; H -0.31 -2.35 -2.00; Si 2.55 -0.14 -1.95; H -2.92 -0.59 1.22; C 0.14 3.10 -0.93; N 2.59 1.44 -1.41; N 1.24 -0.49 -3.02; H -3.07 -0.99 -1.34; H 2.71 -0.49 2.30"}, "cell 4": {"from_its_crystal_eV": -0.98, "charge_correction_in_that_eV": 0.37, "film's_bonds_changed": "none", "neighbours_Å": "H 2.57, H 2.70, H 2.76, N 2.80, N 2.87, N 2.98, N 3.09", "guest's_Bader_charge_e": 0.86, "cell's_moment_μB": 0, "atoms_within_3.6_Å_of_the_guest_xyz": "H 1.68 -1.91 0.35; H 1.37 -1.27 1.95; H -0.34 1.81 2.06; N -2.76 -0.48 -0.10; N -1.09 2.09 -1.63; N -1.36 -2.46 1.01; H 2.07 -1.67 -1.51; H 1.18 0.14 -2.84; N -0.23 -0.58 3.03; C 2.04 -1.89 1.37; H -0.34 2.78 -1.69; H -1.98 2.39 1.15; H -1.74 -1.34 -2.49; H -0.81 -3.19 0.56; Si -0.99 0.97 3.12; Si -1.12 1.07 -3.04; H 2.96 1.18 1.26; Si -0.86 -2.21 2.66; Si -3.36 0.62 1.06; N -2.79 2.17 0.59; H 0.68 -0.57 3.48"}}}}, "charges_with_no_value": {"0": "In r²SCAN an electron lies in the film, away from the guest, in most or all of the cells."}, "doubts": ["Some of these results are doubtful; see the notes after them."], "notes_on_the_results": {"doubts": ["At charge +1 in cell 4, the film ends 0.07 eV lower in r²SCAN once the guest is taken out again, and that gain isn't counted."]}, "run_times": ["the guest's starting places, by geometry alone, 4 runs: 13 to 14 s each on 4 vCPUs (AMD EPYC).", "relaxations with a learned potential, and not DFT, 16 runs (141 atoms): 5 to 44 s each on one shared H100.", "relaxations at each charge, in r²SCAN at the searches' cutoff, in our DFT code, 4 runs (141 atoms): 647 to 932 s each on 8 vCPUs (AMD EPYC, Intel Xeon).", "single points in r²SCAN, then r²SCAN+rVV10, then PBEsol, with the search for lower states, in our DFT code, 8 runs (140 to 141 atoms): 51 to 97 s each on 8 vCPUs (AMD EPYC, Intel Xeon).", "single points in HSE06, then DD-PBE0, with the search for lower states, in our DFT code, 8 runs (140 to 141 atoms): 12 to 26 s each on one H200.", "relaxations of the film with the guest taken out, in r²SCAN at the searches' cutoff, in our DFT code, 4 runs (140 atoms): 56 to 118 s each on 4 vCPUs (AMD EPYC, Intel Xeon).", "single points in r²SCAN, with the search for lower states, in our DFT code, 2 runs (140 atoms): 46 to 48 s each on 8 vCPUs (AMD EPYC).", "relaxations at each charge, in r²SCAN at the searches' cutoff, in our DFT code (141 atoms): 140 s on 4 vCPUs (AMD EPYC 9755).", "the free atom in r²SCAN, in our DFT code (1 atoms): 40 s on 8 vCPUs (AMD EPYC).", "the free atom in r²SCAN+rVV10, in our DFT code (1 atoms): 37 s on 8 vCPUs (AMD EPYC).", "the free atom in PBEsol, in our DFT code (1 atoms): 19 s on 8 vCPUs (AMD EPYC).", "the free atom in HSE06, in our DFT code (1 atoms): 25 s on 8 vCPUs (AMD EPYC).", "the free atom in DD-PBE0, in our DFT code (1 atoms): 32 s on 8 vCPUs (AMD EPYC).", "the guest's own crystal, relaxed in r²SCAN, in our DFT code (1 atoms): 12 s on 8 vCPUs (AMD EPYC).", "the guest's own crystal, relaxed in r²SCAN+rVV10, in our DFT code (1 atoms): 15 s on 8 vCPUs (AMD EPYC).", "the guest's own crystal, relaxed in PBEsol, in our DFT code (1 atoms): 11 s on 8 vCPUs (AMD EPYC)."]}